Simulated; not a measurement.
{"formula": "Fe2BP3O12", "space_group": "P6_3/m", "property": "the paramagnet's gap, local moment and mass enhancement, from its frontier d bands alone", "method": {"name": "DMFT on the frontier bands, starting from the crystal as relaxed in r²SCAN+U (U = 2.5 eV on Fe)", "program": "w2dynamics 1.1.5; Quantum ESPRESSO 7.5; our DFT code; TRIQS 4.0.2", "settings": {"bands": "r2scan", "kelvin": 600}, "run_in": "r²SCAN+DMFT on the frontier bands at 600 K", "in_general": "Dynamical mean-field theory, by quantum Monte Carlo without magnetic order, on only the r²SCAN d bands at the Fermi level, which must stand apart. U and J come from the constrained RPA, raised by 15% (PBEsol's by 30%) where only some d orbitals count. Only density–density terms are kept. Correlations between atoms, spin–orbit coupling and other bands, which may narrow a gap, are left out. Quantum ESPRESSO gives the bands, our DFT code U and J, w2dynamics the impurity's solution, and TRIQS the lattice sums. Our own scripts choose the bands, run the loop, fit the self-energy, and derive gaps, masses and γ."}, "values": {"paramagnet's_state_by_DMFT_on_the_frontier_bands_(insulator_semimetal_bad_metal_damped_metal_or_Fermi_liquid)": null, "paramagnet's_gap_by_DMFT_on_the_frontier_bands_in_eV": null, "gap_clear_of_the_other_bands_in_DMFT_on_the_frontier_bands": null, "mass_enhancement_by_DMFT_on_the_frontier_bands": null, "electronic_heat_capacity_coefficient_γ_by_DMFT_on_the_frontier_bands_per_formula_unit_in_mJ/(mol_K²)": null, "paramagnet's_lasting_local_moment_along_one_axis_by_DMFT_on_the_frontier_bands_in_μB": null, "instantaneous_local_moment_along_one_axis_by_DMFT_on_the_frontier_bands_in_μB": null}, "structure": {"cell": {"a": 8.037, "c": 7.44}, "sites": [["Fe", "4f", "1/3", "2/3", 0.0485], ["B", "2a", 0, 0, 0.25], ["P", "6h", 0.3601, 0.0452, 0.25], ["O", "6h", 0.0577, 0.1903, 0.25], ["O", "6h", 0.1251, 0.5219, 0.25], ["O", "12i", 0.1629, 0.7298, 0.5798]], "relaxed_in": "r²SCAN+U (U = 2.5 eV on Fe)", "starting_structure": "a measured one from the Crystallography Open Database"}, "notes_on_the_results": {"notes": ["DMFT of the paramagnet at 600 K, by w2dynamics and TRIQS on Fe's d bands alone, which in Quantum ESPRESSO's r²SCAN (with PBEsol's pseudopotentials) without spin are 2.68 eV wide and hold 5 electrons in five orbitals on each Fe. The constrained RPA, by our DFT code, gives U = 4.5 and J = 0.48 eV. They aren't raised where all five orbitals count, so a like crystal in which fewer count is treated as more strongly correlated. Our DFT code gives the width as 2.87 eV, but the results rest on Quantum ESPRESSO's. Without spin, r²SCAN split the d orbitals of the high-spin salts Li₆MnCl₈, MnPS₃ and CoCl₂ about twice as far as PBEsol did. With five electrons that lowers the cost of moving one, and can give a false low spin.", "The loop did not settle: the Monte Carlo's chains were in different spin states of Fe. That happens close to a Mott transition or a change of spin state, and in a lightly doped Mott insulator. The state and numbers below are only those of its last iterations, and don't count as results.", "The paramagnet is an insulator, with a gap of 0.5 eV, where the bands have none. That counts these bands alone. In r²SCAN the nearest others lie 1.5 eV below the Fermi level and 5.3 eV above it, which is outside the gap if it opens evenly about that level.", "The number of electrons on each Fe fluctuates by ±0.11. Electrons in each orbital, lowest level first (x lies along a, and z at right angles to a and b): t₂g (dz²) 1.95; t₂g 1.52 × 2; eg 0.00 × 2. The bands have 1.69, 1.64 and 0.01. Three of the orbitals exchange electrons with the neighbours too seldom to be sampled, and take the free ion's self-energy (Hubbard-I).", "Its moment is 1.00 μB at any instant, as a root mean square along one axis, and 1.00 μB of that lasts rather than being screened. The ground state has 4.0 μB, so its atoms were probably relaxed for another spin state than this one. The states peak at roughly −2.6, +1.4 and +2.5 eV from the middle of the gap. The gap is found from a self-energy that is continued from imaginary frequencies, so gaps that differ by under about 0.4 eV may differ only by noise."]}, "run_times": {"this_calculation": ["Quantum ESPRESSO, r²SCAN ground state and orbital-projected bands (36 atoms): 19 min on 16 vCPUs (AMD EPYC)."]}}